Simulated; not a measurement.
{"formula": "Ca2IrAl3", "space_group": "P6_3/mmc", "property": "phonon-limited electrical resistivity", "method": {"name": "Harmonic phonons and their coupling to the electrons by linear response in r²SCAN, without spin–orbit coupling, and then the Boltzmann equation, whose result our own script scales to the converged plasma energy", "program": "dft", "known_error": "In our tests it gave 0.35 to 1.6 times the measured resistivities of 37 compounds, and typically 0.85 times."}, "notes": ["The mesh of phonons stands for a supercell 11 Å wide. The electrons' smearing of 0.4 eV, with which the phonons were calculated, can hide a weak charge-density wave. For the sums over the Fermi surface, the phonons and their coupling were interpolated onto a much denser mesh.", "The resistivity that is given without an axis is the inverse of the conductivity's mean over directions, the mean free path is a mean too, and the plasma energy a root mean square.", "The mean free path isn't scaled to the converged plasma energy, and its convergence with the mesh for the Fermi surface wasn't checked. With an eighth of the points on the mesh for the Fermi surface, the resistivity comes out within 1%, and the wire's differs by under 1%. The full mesh's density of states is within 3% of the converged one. The phonons' own mesh wasn't refined.", "Spin–orbit coupling is left out, which may matter with Ir.", "In our tests on 20 superconductors, λ in r²SCAN was typically 1.5 times the value inferred from experiment."], "structure": {"cell": {"a": 5.571, "c": 8.706}, "sites": [["Ca", "4f", "1/3", "2/3", 0.0537], ["Ir", "2a", 0, 0, 0], ["Al", "6h", 0.841, 0.682, 0.25]], "relaxed_in": "r²SCAN", "starting_structure": "a calculated one from the Open Quantum Materials Database"}, "values": {"resistivity_300K_microohm_cm": 42, "resistivity_by_axis_300K_microohm_cm": {"a": 41, "c": 42}, "resistivity_rise_300K_percent_per_K": 0.38, "resistivity_77K_microohm_cm": 5.2, "resistivity_of_8nm_wire_along_best_of_three_axes_300K_microohm_cm": 64, "current_weighted_mean_free_path_300K_nm": 5.2, "drude_lifetime_300K_fs": 11, "electronic_thermal_conductivity_by_wiedemann_franz_300K_W_per_m_K": 18, "plasma_energy_eV": 3.3, "plasma_energy_by_axis_eV": {"a": 3.4, "c": 3.2}, "root_mean_square_fermi_speed_1e6_m_per_s": 0.42, "states_of_both_spins_at_fermi_level_per_eV_per_atom": 0.48, "electron_phonon_coupling_lambda": 0.41, "transport_electron_phonon_coupling": 0.43, "phonon_energy_below_which_half_of_the_transport_coupling_lies_meV": 22, "phonon_energy_below_which_half_of_the_resistivity_at_77K_lies_meV": 18}, "ground_state": {"method": "r²SCAN", "program": "dft", "energy_above_hull_meV_per_atom": 0, "magnetic_order": "none"}, "notes_on_the_results": {"notes": ["In μΩ cm, the resistivity is 1207 times the transport coupling, λ_tr, over the square of the plasma energy in eV, times 0.93 for how fully 300 K excites the phonons, and times 0.97 for the rest: the current favours the states that scatter least, and the bands change within kT of the Fermi level. The rise with temperature and the value at 77 K are by Ziman's formula, which at 77 K lay 10 to 80% above the full Boltzmann equation in our tests.", "The wire is a square one along a, the best of three directions at right angles, whose walls scatter every electron diffusely. Wires in other directions may differ: in our two tests on cubic metals, they gave up to 7% more in NiAl, and about twice as much in ReO₃."]}, "run_times": {"this_property": ["r²SCAN single point, 2 runs (12 atoms): 8 s (48 k-points) and 38 s (486 k-points) on 4 vCPUs (Intel Xeon).", "r²SCAN relaxation (12 atoms, 245 k-points, 3 steps): 8 s on 16 vCPUs (Intel Xeon).", "r²SCAN DFPT electron–phonon coupling with its ground state, Boltzmann resistivity and Eliashberg equations (12 atoms, 6×6×6 k-mesh, 2×2×2 q-mesh, 16×16×16 fine k- and q-mesh): 15 min on 60 vCPUs (Intel Xeon).", "Together these used 15 vCPU-hours."]}}